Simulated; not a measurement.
{"formula": "Li4MnSn2Se7", "space_group": "Cc", "property": "effective masses", "method": {"name": "r²SCAN+rVV10 without spin–orbit coupling or phonons, as the bare bands' conductivity masses, averaged over each edge's carriers at 300 K", "program": "The DFT code and BoltzTraP2 26.3.1", "known_error": "We have no test on magnets, whose masses depend strongly on the functional."}, "notes": ["A carrier's mass is the harmonic mean over directions.", "The distance to the next band is the least at one k-point, among the states within 0.1 eV of the edge.", "Spin–orbit coupling on its heavy atoms can change the masses markedly.", "The moments are held in their order, which a real crystal may have lost at 300 K. Another order, even of nearly the same energy, can halve or double a heavy mass.", "The remaining notes are on the crystal's structure and ground state.", "Without a U, the gap in r²SCAN+rVV10 of a compound with moments on an open d shell can be several times too narrow.", "r²SCAN+rVV10 can choose the wrong magnetic order, or give one to a crystal that really has none."], "structure": {"cell": {"a": 18.19, "b": 7.215, "c": 10.738, "beta": 93.21}, "sites": [["Li", "4a", 0, 0.1576, 0], ["Li", "4a", 0.0726, 0.3174, 0.3634], ["Li", "4a", 0.2132, 0.3273, 0.0775], ["Li", "4a", 0.3567, 0.3279, 0.7816], ["Mn", "4a", 0.2854, 0.1496, 0.4251], ["Sn", "4a", 0.1443, 0.1543, 0.7041], ["Sn", "4a", 0.4276, 0.1701, 0.1361], ["Se", "4a", 0.0384, 0.3391, 0.8015], ["Se", "4a", 0.1043, 0.1705, 0.1627], ["Se", "4a", 0.1825, 0.3374, 0.5169], ["Se", "4a", 0.2469, 0.1794, 0.8741], ["Se", "4a", 0.3225, 0.3326, 0.2362], ["Se", "4a", 0.3934, 0.1622, 0.5852], ["Se", "4a", 0.4621, 0.3345, 0.9446]], "relaxed_in": "r²SCAN+rVV10", "starting_structure": "a calculated one from the Materials Project"}, "values": {"electron_mass_mₑ": 0.72, "electron_masses_by_direction_mₑ": {"at 4° from [10−1]": 0.62, "at 25° from [101]": 0.77, "along b": 0.81}, "electron_density_of_states_mass_mₑ": 0.61, "effective_density_of_conduction_states_at_300_K_per_cm3": 1.2e+19, "conduction_bottom_at": "Γ", "distance_to_the_next_conduction_band_of_its_spin_eV": 0.19, "hole_mass_mₑ": 2.8, "hole_masses_by_direction_mₑ": {"along b": 2.0, "at 15° from the normal to the bc plane": 2.6, "at 15° from c": 6.0}, "hole_density_of_states_mass_mₑ": 3.0, "effective_density_of_valence_states_at_300_K_per_cm3": 1.3e+20, "valence_top_at": "Γ", "distance_to_the_next_valence_band_of_its_spin_eV": 0.01}, "ground_state": {"method": "r²SCAN+rVV10", "program": "dft", "energy_above_hull_meV_per_atom": 0, "magnetic_order": "antiferromagnetic"}, "run_times": {"this_property": ["r²SCAN+rVV10 single point with band energies, 6 runs (28 atoms, 60 k-points, spin-polarised): from 1.8 min (bands at 32 k-points) to 11 min (bands at 291 k-points) on 16 vCPUs (AMD EPYC), summing to 39 min.", "BoltzTraP2, band interpolation and Boltzmann transport (28 atoms, 14 bands, 594 irreducible k-points): 38 s on 4 vCPUs (AMD EPYC).", "Together these used 10 vCPU-hours."]}}